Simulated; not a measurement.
{"material": "amorphous Al₄₀Zr₃₆Ta₂₄ oxide", "family": "optical oxide films and glasses", "design": {"base": "Al", "second": "Zr", "second_percent": 36, "third": "Ta", "third_percent": 24, "fourth": null, "fourth_percent": 0}, "nominal_atomic_percent": {"Al": 13.7, "O": 65.75, "Ta": 8.22, "Zr": 12.33}, "method": "One cell of this glass, which learned potentials quenched from the melt and DFT then relaxed. One cell's values scatter about the glass's. Springs kept the hot anions from pairing. So fast a quench leaves more disorder than a real glass has, and the composition may really crystallise or unmix. VASP then calculated the cells in r²SCAN+rVV10 at one k-point, without spin. A cell counts as relaxed if no force is over 0.15 eV/Å. A learned potential proposes how the ions follow a strain or a field, and directions in which it slides are pinned. That can leave one cell's modulus a fifth too high. The moduli are Voigt's averages, an upper bound. Neighbours are counted within 1.32 times the cation's usual distance to its three nearest anions, and their means are over the cations. The mean bond length averages each kind of bond's median. The formation energy is from the elements' crystals and molecules, whose runs had their own cutoff and k-meshes, with no correction. The electrons' responses are plain r²SCAN's. The spectrum is of independent electrons on a finer mesh, with the empty bands raised by HSE06's shift. Tauc's line is fitted where α is 30,000 to 200,000 per cm, and no gap is given where it ends well below the cells' lowest transitions. The index is at 633 nm, from ε∞ in a finite field, with that spectrum's dispersion.", "check_against_measurements": {"summary": "Against measurements on dense films and bulk glasses of oxides and oxynitrides, this method's mean error, and its root-mean-square error in a change, were: density 1% low and 5% (45 cases); Young's modulus 18% low and 21% (29 cases); index 1% high and 3% (34 cases); dielectric constant κ 3% low and 37% (76 cases); Tauc gap 13% low and 23% (31 cases, and 1 with no value). Over amorphous materials of all sorts, they were 1% high and 2% for 50 bond lengths, and 1% high and 13% for 53 coordination numbers. No formation energy or thermal conductivity was compared.", "properties": {"density": {"bar": "met", "least_change_taken_as_resolved": "12%"}, "Young's modulus": {"bar": "missed, with an error in a change of 21% (23% among films), against a bar of 11% and 64% for predicting no change", "least_change_taken_as_resolved": "26%"}, "refractive index": {"bar": "missed, with an error in a change of 4.1% among films, against a bar of 3.5% and 19% for predicting no change", "least_change_taken_as_resolved": "7%"}, "dielectric constant κ": {"bar": "missed, with an error in a change of 37% (45% among films), against a bar of 15% and 90% for predicting no change", "least_change_taken_as_resolved": "57%"}, "Tauc gap": {"bar": "missed, with an error in a change of 23%, against a bar of 9% and 39% for predicting no change", "least_change_taken_as_resolved": "26%"}, "mean bond length": {"bar": "missed, with an error in a change of 2.7% among films, against a bar of 2% and 22% for predicting no change", "least_change_taken_as_resolved": "4%"}, "mean coordination number": {"bar": "missed, with an error in a change of 13% (15% among films), against a bar of 10% and 69% for predicting no change", "least_change_taken_as_resolved": "17%"}}}, "known_limit": "In the comparison with measurements, five of nine films with much La or Zr had a calculated κ of 1.6 to 1.8 times the measured one, though two of LaLuO₃ had a third too little. So a rise in κ that comes from adding either may not be real.", "atoms_in_the_cell": {"Al": 14, "O": 67, "Ta": 8, "Zr": 13}, "density_g_per_cm3": 5.617, "youngs_modulus_gpa": 122.52, "mean_coordination": 5.686, "mean_bond_length_angstrom": 1.998, "formation_energy_ev_per_atom": -3.329, "static_dielectric_constant": 18.237, "refractive_index": 2.019, "tauc_gap_ev": 4.873, "bulk_modulus_gpa": 118.389, "shear_modulus_gpa": 46.146, "electronic_dielectric_constant": 3.948, "hse06_gap_between_levels_at_gamma_ev": 4.82, "failures": [], "structure_from_the_learned_potential": {"cubic_cell_side_angstrom": 10.664, "positions_angstrom": {"Al": [[7.957, 6.139, 3.966], [2.783, 0.159, 2.664], [10.03, 5.356, 5.52], [1.92, 0.038, 8.867], [10.097, 3.564, 7.564], [0.384, 3.029, 4.048], [9.529, 8.487, 5.812], [9.447, 1.63, 2.243], [6.348, 2.594, 1.621], [2.073, 5.504, 3.725], [9.783, 1.663, 9.445], [1.629, 2.626, 6.63], [7.465, 6.726, 0.87], [10.298, 9.481, 2.8]], "O": [[4.435, 7.121, 6.826], [2.049, 6.669, 8.108], [2.87, 3.013, 10.145], [0.928, 1.282, 9.801], [0.014, 3.611, 5.777], [7.957, 2.571, 2.19], [6.53, 0.663, 3.701], [4.617, 8.122, 9.24], [3.833, 7.074, 1.593], [4.967, 0.469, 6.502], [3.638, 5.703, 10.207], [5.126, 9.001, 4.954], [9.236, 3.387, 9.117], [6.368, 8.789, 2.287], [1.077, 1.395, 5.335], [9.427, 1.928, 4.113], [2.163, 1.18, 7.556], [5.745, 1.048, 1.016], [9.031, 10.531, 2.088], [9.151, 9.768, 7.102], [5.713, 3.206, 5.513], [3.32, 2.844, 6.124], [6.7, 3.865, 8.232], [6.606, 9.279, 7.489], [6.191, 5.992, 10.192], [3.344, 6.683, 4.313], [8.629, 5.543, 0.168], [5.077, 1.609, 8.857], [1.258, 10.009, 2.281], [6.431, 10.024, 9.832], [7.712, 1.244, 5.925], [1.182, 3.747, 7.969], [0.602, 9.565, 8.973], [9.416, 5.182, 7.27], [6.322, 6.601, 4.435], [2.92, 1.477, 1.454], [9.191, 7.688, 8.717], [8.804, 0.184, 9.586], [5.763, 3.178, 3.127], [10.117, 9.646, 4.569], [1.912, 8.171, 10.539], [7.905, 8.36, 0.127], [10.652, 7.963, 1.947], [10.078, 1.729, 7.568], [0.352, 7.936, 6.782], [2.229, 9.189, 5.089], [6.108, 6.142, 1.997], [9.906, 2.024, 0.568], [3.749, 4.558, 2.553], [0.606, 2.005, 2.545], [0.931, 4.172, 0.535], [3.407, 0.091, 9.938], [6.713, 6.489, 7.807], [5.313, 3.48, 0.482], [4.026, 4.713, 8.017], [9.064, 6.881, 5.179], [0.386, 6.202, 9.995], [10.44, 4.602, 3.175], [1.059, 6.041, 5.157], [1.609, 6.259, 2.183], [3.515, 1.047, 4.003], [3.564, 9.27, 2.44], [2.062, 3.742, 4.063], [7.669, 9.013, 5.221], [8.283, 4.542, 4.669], [8.518, 6.587, 2.394], [3.016, 9.553, 7.606]], "Ta": [[6.446, 10.478, 5.296], [4.228, 1.759, 10.55], [4.658, 5.325, 1.128], [2.041, 8.122, 1.64], [0.499, 7.747, 8.756], [8.093, 9.308, 8.859], [1.202, 2.344, 0.72], [4.902, 6.393, 8.704]], "Zr": [[8.073, 5.127, 8.898], [2.362, 7.449, 6.059], [7.414, 2.758, 4.349], [10.292, 5.81, 1.554], [7.176, 10.043, 1.14], [1.922, 4.951, 9.38], [5.084, 3.11, 7.419], [4.848, 10.021, 8.464], [2.907, 0.178, 5.9], [6.284, 7.575, 6.152], [3.993, 3.035, 4.173], [4.911, 7.744, 3.212], [9.762, 0.709, 5.858]]}}, "structure_relaxed_by_dft": {"cubic_cell_side_angstrom": 10.648, "positions_angstrom": {"Al": [[7.974, 6.121, 3.974], [2.776, 0.162, 2.645], [10.092, 5.382, 5.544], [1.84, 0.142, 8.951], [10.01, 3.536, 7.539], [0.372, 3.035, 4.044], [9.54, 8.469, 5.799], [9.424, 1.657, 2.236], [6.308, 2.578, 1.658], [2.182, 5.494, 3.697], [9.663, 1.66, 9.442], [1.581, 2.534, 6.677], [7.469, 6.694, 0.892], [10.289, 9.478, 2.786]], "O": [[4.545, 6.805, 6.78], [2.044, 6.61, 8.049], [2.847, 2.953, 10.1], [0.837, 1.316, 9.798], [0.004, 3.601, 5.78], [7.919, 2.566, 2.213], [6.463, 0.747, 3.787], [4.677, 7.91, 9.119], [3.846, 7.082, 1.584], [4.921, 0.555, 6.511], [3.701, 5.644, 10.173], [5.078, 8.999, 5.03], [8.952, 3.331, 8.983], [6.383, 8.876, 2.346], [1.058, 1.357, 5.347], [9.407, 1.924, 4.111], [2.218, 1.066, 7.539], [5.755, 1.031, 1.018], [9.042, 10.54, 2.068], [9.128, 9.712, 7.115], [5.689, 3.218, 5.53], [3.252, 2.86, 6.126], [6.299, 4.419, 8.162], [6.57, 9.384, 7.426], [6.222, 5.955, 10.276], [3.396, 6.713, 4.303], [8.668, 5.541, 0.153], [5.176, 1.692, 8.881], [1.258, 10.001, 2.246], [6.377, 9.926, 9.812], [7.708, 1.278, 5.971], [1.098, 3.643, 8.024], [0.657, 9.561, 8.895], [9.453, 5.215, 7.284], [6.368, 6.642, 4.445], [2.909, 1.45, 1.416], [9.24, 7.665, 8.763], [8.74, 0.139, 9.606], [5.742, 3.223, 3.142], [10.095, 9.642, 4.556], [1.927, 8.163, 10.497], [7.878, 8.315, 0.145], [10.643, 7.957, 1.95], [10.074, 1.691, 7.575], [0.374, 7.915, 6.755], [2.179, 9.151, 4.944], [6.112, 6.19, 2.052], [9.847, 2.123, 0.559], [3.732, 4.616, 2.609], [0.597, 1.988, 2.54], [0.994, 4.193, 0.561], [3.403, 0.071, 9.841], [6.922, 6.815, 7.936], [5.252, 3.459, 0.538], [3.798, 4.596, 8.029], [9.093, 6.871, 5.166], [0.426, 6.174, 9.961], [10.388, 4.542, 3.123], [1.114, 6.016, 5.12], [1.621, 6.267, 2.201], [3.483, 1.05, 3.986], [3.574, 9.273, 2.403], [2.046, 3.726, 4.038], [7.654, 9.032, 5.207], [8.271, 4.535, 4.702], [8.526, 6.556, 2.394], [3.126, 9.262, 7.346]], "Ta": [[6.412, 10.498, 5.371], [4.259, 1.754, 10.514], [4.68, 5.361, 1.15], [2.046, 8.119, 1.63], [0.563, 7.722, 8.74], [8.047, 9.233, 8.816], [1.196, 2.366, 0.73], [5.006, 6.099, 8.619]], "Zr": [[8.102, 5.276, 8.887], [2.42, 7.465, 6.036], [7.395, 2.758, 4.364], [10.308, 5.794, 1.563], [7.203, 10.026, 1.094], [1.964, 4.911, 9.321], [4.954, 3.056, 7.363], [4.772, 9.774, 8.492], [2.918, 0.082, 5.84], [6.311, 7.583, 6.171], [3.971, 3.034, 4.168], [4.942, 7.78, 3.217], [9.737, 0.693, 5.84]]}}, "run_times": ["melt and quench on the learned potential PET-MAD-S 1.6 (with VASP's single points, to correct its pressure), 6 runs (99 to 102 atoms): 3,415 to 5,564 s each on 4 vCPUs (AMD EPYC, Intel Xeon).", "r²SCAN+rVV10 relaxation in VASP, 6 runs (99 to 102 atoms): 240 to 689 s each on 16 vCPUs (AMD EPYC).", "r²SCAN response to a field in VASP, 4 runs (99 to 102 atoms): 939 to 1,611 s each on 16 vCPUs (AMD EPYC, Intel Xeon).", "r²SCAN+rVV10 force constants in VASP, 4 runs (99 to 102 atoms): 398 to 575 s each on 16 vCPUs (AMD EPYC, Intel Xeon).", "r²SCAN+rVV10 elastic constants in VASP, 6 runs (99 to 102 atoms): 619 to 1,048 s each on 16 vCPUs (AMD EPYC, Intel Xeon).", "HSE06 levels in VASP, 4 runs (99 to 102 atoms): 143 to 210 s each on 16 vCPUs (AMD EPYC, Intel Xeon).", "r²SCAN optical spectrum in VASP, 4 runs (99 to 102 atoms): 437 to 616 s each on 16 vCPUs (AMD EPYC, Intel Xeon).", "r²SCAN response to a field in VASP (again, by damped steps, as the Born charges had missed their sum rule) (100 atoms): 1,950 s on 16 vCPUs (AMD EPYC)."]}